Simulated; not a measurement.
{"formula": "MnRh5Ir2", "space_group": "I4/mmm", "property": "orbital make-up of the electronic states", "method": {"name": "r²SCAN, with Löwdin's projections of the states", "program": "our DFT code", "known_error": "In our tests on 61 crystals, our DFT code and VASP agreed within 0.05 eV on a centre and 1 point on a share nine times in ten, but another choice of orbitals often changes a share by 10 to 60% of itself, and typically moves a centre by 0.1 eV, or by 0.3 for an early metal's d and 0.7 for a metal's p."}, "notes": ["Our DFT code projects the states on free atoms' orbitals, made orthogonal by Löwdin's method, and our own script averages over energy, so counts and shares are approximate.", "A shell's centre is the mean energy of the middle 80% of its filled states, over all its element's atoms, and its marks are the means around their 10% and 90% points. Its count includes its share of the bonds, so a formally empty shell has one too.", "Energies are from the Fermi level, and states are counted down to −12 eV. A shell may have gaps between its marks, so its centre is a mean and needn't be a level. Weight in a distant band can pull a mark far out, and the centre too.", "Densities of states are of both spins, and are converged to about 5%, except beside narrow peaks and in dips. Those at the Fermi level are averaged over about 0.1 eV, so beside a steep edge they take in its tail.", "The rest of the states lies in shells that aren't named, such as most elements' outer s, or in no orbital, as between the atoms. Most metals' empty p shells aren't projected on, so their neighbours' counts and shares take in part of that weight.", "These states are calculated without spin–orbit coupling, which would split Ir 5d.", "The remaining notes are on the crystal's structure and ground state.", "r²SCAN can give a metal moments that are too large, or that the real one lacks, and can choose the wrong order."], "values": {"filled_shells": {"Mn 3d": {"electrons_per_atom": 5.5, "centre_eV": -2.91, "lower_mark_eV": -4.8, "upper_mark_eV": -0.9}, "Rh 4d": {"electrons_per_atom": 8.2, "centre_eV": -3.04, "lower_mark_eV": -5.6, "upper_mark_eV": -0.7}, "Ir 5d": {"electrons_per_atom": 7.8, "centre_eV": -3.84, "lower_mark_eV": -6.3, "upper_mark_eV": -0.8}}, "states_at_the_fermi_level_per_eV_per_atom": 0.91, "mean_states_per_eV_per_atom_in_ranges_from_the_fermi_level": {"−1.5 to 0 eV": 1.19, "−0.3 to 0 eV": 0.94, "0 to 0.3 eV": 1.08, "0 to 1.5 eV": 0.89}, "shares_at_the_fermi_level_percent": {"Rh 4d": 61, "Ir 5d": 26, "Mn 3d": 6, "the rest": 6}, "states_at_the_fermi_level_per_eV_per_atom_of_its_element": {"Mn 3d": 0.47, "Rh 4d": 0.88, "Ir 5d": 0.96}}, "structure": {"cell": {"a": 3.804, "c": 15.339}, "sites": [["Mn", "2a", 0, 0, 0], ["Rh", "2b", 0, 0, 0.5], ["Rh", "8g", 0, 0.5, 0.1266], ["Ir", "4e", 0, 0, 0.2508]], "relaxed_in": "r²SCAN", "starting_structure": "a calculated one from the Alexandria database"}, "ground_state": {"method": "r²SCAN", "program": "our DFT code", "energy_above_hull_meV_per_atom": 14, "magnetic_order": "ferromagnetic"}, "notes_on_the_results": {"notes": ["Within 1.5 eV of the Fermi level the density of states, per eV and atom and averaged over about 0.1 eV, is highest (1.53) at −1.40 eV. Within 1.5 eV of the Fermi level it is lowest (0.36) at +1.30 eV."]}, "run_times": {"this_property": ["Our DFT code, r²SCAN single point with density of states (8 atoms, 10×10×10 k-mesh, 18×18×18 k-mesh for the density of states, spin-polarised): 67 s on 16 vCPUs (AMD EPYC)."]}}